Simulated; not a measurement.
{"material": "A free film of wurtzite (P6₃mc) ZnO with (0001) faces, 6 layers of cations thick, in a 2×2 cell, at its crystal's own lattice, with 1 × (Cl⁻ added on the polarisation's positive face and H⁺ added on its negative one) in the cell", "series": ["A free film of a compound in the phase wurtzite (P6₃mc) with (0001) faces, 6 layers of cations thick, in a 2×2 cell, at its crystal's own lattice, with 1 × (Cl⁻ added on the polarisation's positive face and H⁺ added on its negative one) in the cell. What changes is the compound.", "A free film of wurtzite (P6₃mc) ZnO with (0001) faces, 6 layers of cations thick, in a 2×2 cell, at its crystal's own lattice. What changes is what cancels the polarisation's bound charge.", "A free film of wurtzite (P6₃mc) ZnO with (0001) faces, 6 layers of cations thick, in a 2×2 cell, at its crystal's own lattice, with n × (Cl⁻ added on the polarisation's positive face and H⁺ added on its negative one) in the cell. What changes is the number n."], "method": "Plane-wave PAW DFT in VASP 6.6.1, with static nuclei and a 600 eV cutoff, on a neutral periodic film of Zn24O24ClH with 14 Å of vacuum and a dipole correction. It was cut from the crystal's r²SCAN+rVV10 structure (indexed on a cell of 3.231, 3.231 and 5.200 Å at 90.0°, 90.0° and 120.0°), with a face of 6.461 × 6.461 Å at 60.0°. Energies are on a 3×3 k-mesh. There is no vibrational energy, substrate or electrode. The learned potential PET-MAD, with an electrostatic term of ours, relaxed 738 arrangements of a face on 1 cut of the crystal, with the inside held, and then 27 whole films. With its steps, r²SCAN+rVV10 relaxed 3 structures, and this is the lowest that keeps the phase. The others ended +0.00 and +0.01 eV from it. No larger cell was searched, and no other phase unless the film fell into it. Its cations were cut only as they can be in the face's smallest cell. Every atom was free, with no symmetry. The other functionals' values are single points on that structure and on its crystal's. By our own marks, a film keeps its phase if at most a twentieth of its middle layers' bonds break, as few are new, and as vectors they lie within 0.28 Å of the crystal's on average. A bond that moves by over 1.2 Å counts as broken.", "known_errors": ["We have no measured energy for this sort of ending.", "The crystals' ionisation energies in HSE06, one-shot or self-consistent, against 9 from photoemission on oxides and GaN: 7% off on average (our mark is 10%), and 3 are too large in size; the changes between them are 71% off (mark 50%), and 24 of 27 go the right way. This missed our marks.", "A search with twice the effort, from another seed, found a lower form, by over 0.02 J/m², in 3 of 34 films with an ending or moved ions that keep their phase. The largest gain was 0.09 J/m², or 8% of their mean surface energy.", "The records give the forms so found, but a film with no such start may have missed as much.", "With hydrogen on the faces, the levels depend on which of several nearly tied arrangements is lowest. In 33 of our first 94 watered films with several forms, those within 0.1 eV of each other differed by over 0.5 eV in the vacuum's step, and by up to 1.9 eV, or 30% of an ionisation energy.", "In PBEsol, Quantum ESPRESSO's energies for each area differ from VASP's by 1.1% on average, in 82 of our bare films.", "On average over the 27 of our bare ZnO films that had both, one-shot HSE06 differs from self-consistent HSE06 by 0.4% in the energy for each area, +0.32 eV (+5.0%) in the ionisation energy and +0.09 eV (+3.4%) in the gap."], "doubts": ["Some of these results are doubtful; see the notes after them."], "thickness_at_the_crystal's_density_nm": 1.56, "r²SCAN+rVV10_phase": "Of the 48 bonds that its middle has as cut, it has broken 0, and it has made 0 new. As vectors they lie 0.16 Å from the crystal's. The coordination there is 3.8. So it keeps its phase.", "energies": {"about": "The film's energy over that of its crystal and the gases, for the area of its two faces, so it's their mean. The cell takes up 1 HCl, as free molecules at 0 K.", "excess_energy_J_per_m2": {"r²SCAN+rVV10": 0.957, "r²SCAN": 0.83, "PBEsol": 0.724, "LDA": 0.739, "spread_as_percent_of_the_main_value": 24}, "the_compound's_usual_phase": "wurtzite (P6₃mc)", "the_film's_energy_over_that_phase's_crystal_and_the_gases_meV_per_cation": {"r²SCAN+rVV10": 180.1, "r²SCAN": 156.1, "PBEsol": 136.1, "LDA": 139.0}, "energy_of_the_change_from_the_bare_film_eV": {"for": "each pair of charges", "r²SCAN+rVV10": -4.668, "r²SCAN": -4.608, "PBEsol": -4.208, "LDA": -4.168, "methods_agree_on_the_sign": "yes"}}, "r²SCAN+rVV10_stress": {"about": "The film's stress beyond its crystal's, as the mean of its two faces. It's positive where a face would shrink, and x is along the cell's first axis.", "excess_stress_N_per_m": {"xx": -3.85, "yy": -4.12, "xy": 0.0}}, "r²SCAN+rVV10_polarisation": {"the_crystal's_bound_charge_by_formal_charges": "1.92 e on each face of the cell (85 μC/cm²), positive on the top", "opposite_charge_of_the_moved_ions_e": 1, "cations'_mean_shift_against_the_anions_along_x_y_and_the_normal_A": {"in_the_crystal": [0.0, 0.0, 0.624], "in_the_film's_middle": [0.0, 0.001, 0.461]}, "about_that_shift": "The film's is the crystal's, plus the mean change in each middle cation's offset from the centre of the 5 anions that are its nearest in the unstrained crystal.", "that_shift_in_the_middle_along_the_crystal's_as_percent_of_it": 74}, "levels_eV": {"the_top's_vacuum_over_the_bottom's": {"r²SCAN+rVV10": -1.85, "r²SCAN": -1.88, "PBEsol": -1.53, "LDA": -1.59}, "a_triplet's_energy_over_this_state_in_r²SCAN+rVV10": "about 2.0. "}, "r²SCAN+rVV10_structure": {"about": "Coordinations are Hoppe's effective ones, with their weighted bond lengths. An anion's charge is Bader's, with its hydrogens'. A face's anions are those down to 1.2 Å under its outer layer of cations.", "space_group_within_0.05_A": "Cm", "its_cut_leaves_two_like_faces": false, "the_crystal": {"coordination": 4.0, "bond_A": 1.969, "bader_charge_e": 1.27, "anions": ["8 O on 4 cations at 1.97 Å, -1.27 e"]}, "layers_of_cations_from_the_top": {"coordination": [3.5, 3.8, 3.8, 3.8, 3.8, 3.7], "bond_A": [1.99, 1.949, 1.947, 1.948, 1.948, 1.928], "bader_charge_e": [1.24, 1.26, 1.27, 1.27, 1.27, 1.29]}, "spacings_between_them_A": [2.504, 2.54, 2.544, 2.545, 2.551], "their_changes_from_the_crystal's_percent": [-3.7, -2.3, -2.2, -2.1, -1.9], "each_face's_anions_and_any_foreign_ones_inside": {"top": ["1 Cl on 2 cations at 2.43 Å, -0.66 e", "4 O on 4 cations at 1.97 Å, -1.26 e"], "bottom": ["3 O on 3 cations at 1.87 Å, -1.23 e", "1 OH on 3 cations at 2.03 Å, -0.64 e"]}, "cell_A": [[6.461, 0.0, 0.0], [3.231, 5.596, 0.0], [0.0, 0.0, 30.2]], "fractional_positions": {"Cl": "0.0292 0.4358 0.7689", "Zn": "0.8459 0.3331 0.7090; 0.3149 0.3329 0.7090; 0.8313 0.8311 0.7003; 0.3334 0.8265 0.6883; 0.6606 0.1732 0.6247; 0.6734 0.6587 0.6170; 0.1621 0.6586 0.6169; 0.1622 0.1700 0.6162; 0.8283 0.8388 0.5355; 0.3325 0.8304 0.5349; 0.8296 0.3291 0.5340; 0.3368 0.3291 0.5340; 0.1638 0.6647 0.4513; 0.6682 0.6647 0.4513; 0.1651 0.1666 0.4511; 0.6659 0.1650 0.4478; 0.3332 0.8316 0.3689; 0.3319 0.3325 0.3652; 0.8333 0.3325 0.3652; 0.8335 0.8309 0.3650; 0.1590 0.1803 0.2821; 0.1591 0.6572 0.2820; 0.6819 0.6572 0.2820; 0.6665 0.1650 0.2805", "O": "0.6595 0.1750 0.6968; 0.6701 0.6595 0.6867; 0.1640 0.6593 0.6867; 0.1662 0.1614 0.6836; 0.3333 0.8276 0.6052; 0.8256 0.8431 0.6051; 0.8279 0.3273 0.6024; 0.3392 0.3272 0.6024; 0.1629 0.6658 0.5205; 0.6668 0.6657 0.5205; 0.1656 0.1643 0.5201; 0.6655 0.1646 0.5166; 0.3328 0.8311 0.4367; 0.3295 0.3336 0.4346; 0.8337 0.3336 0.4346; 0.8338 0.8292 0.4343; 0.6661 0.1654 0.3525; 0.1688 0.1602 0.3504; 0.1689 0.6676 0.3502; 0.6613 0.6676 0.3502; 0.8318 0.8346 0.2694; 0.8319 0.3300 0.2694; 0.3362 0.3301 0.2693; 0.3332 0.8317 0.2630", "H": "0.3330 0.8321 0.2311"}}, "notes_on_the_results": {"doubts": ["The gap of the film is closed in r²SCAN+rVV10, so electrons may have moved between its faces or into empty states. Its k-mesh is then too coarse, so its energies and the vacuum's step are unsure, and no band edge is given.", "By formal charges, the crystal's polarisation and any moved ions leave over 11 μC/cm² on each face. So its energy and stress include those of the field and the changed polarisation throughout it, and aren't its faces' own.", "The bare film that its change counts from is only metastable, 0.14 J/m² over one that has left the phase, in r²SCAN+rVV10."]}, "run_times": ["a crystal's r²SCAN+rVV10 relaxation in VASP, with steps from PET-MAD, 4 runs (2 to 4 atoms): 198 to 322 s each on 8 vCPUs (AMD EPYC).", "a search of the faces with the learned potential PET-MAD, 5 runs (12 to 50 atoms): 158 to 314 s each on 16 vCPUs (AMD EPYC, Intel Xeon).", "a film's r²SCAN+rVV10 relaxation in VASP, with steps from PET-MAD, 6 runs (50 atoms): 3,032 to 6,970 s each on 16 vCPUs (AMD EPYC, Intel Xeon).", "relaxations with the learned potential PET-MAD, 2 runs (12 to 50 atoms): 20 to 30 s each on 8 vCPUs (AMD EPYC, Intel Xeon).", "a film's single points in VASP, in r²SCAN+rVV10, r²SCAN, PBEsol and the LDA, with Bader's charges by critic2 (50 atoms): 4,295 s on 16 vCPUs (AMD EPYC).", "a film's r²SCAN+rVV10 single point in VASP, as a triplet (50 atoms): 1,649 s on 16 vCPUs (Intel Xeon).", "a crystal's single points in VASP, in r²SCAN+rVV10, r²SCAN, PBEsol and the LDA, with Bader's charges by critic2 (16 atoms): 358 s on 16 vCPUs (Intel Xeon).", "a crystal's single points in VASP, in r²SCAN+rVV10, r²SCAN, PBEsol and the LDA, with Bader's charges by critic2, 2 runs (4 atoms): 164 to 258 s each on 8 vCPUs (AMD EPYC).", "a film's r²SCAN+rVV10 relaxation in VASP, with steps from PET-MAD, 10 runs (12 atoms): 324 to 2,549 s each on 8 vCPUs (AMD EPYC, Intel Xeon).", "a film's single points in VASP, in r²SCAN+rVV10, r²SCAN, PBEsol and the LDA, with Bader's charges by critic2 (12 atoms): 905 s on 8 vCPUs (AMD EPYC).", "a film's r²SCAN+rVV10 single point in VASP, as a triplet (12 atoms): 965 s on 8 vCPUs (AMD EPYC).", "a crystal's r²SCAN+rVV10 relaxation in VASP, with steps from PET-MAD (8 atoms): 727 s on 16 vCPUs (AMD EPYC).", "a molecule's r²SCAN+rVV10 relaxation in VASP, and its single points in the other functionals (2 atoms): 239 s on 16 vCPUs (AMD EPYC).", "a crystal's one-shot HSE06 single point in VASP, after one in r²SCAN+rVV10 (4 atoms): 370 s on 8 vCPUs (AMD EPYC).", "a crystal's one-shot HSE06 single point in VASP, after one in r²SCAN+rVV10 (16 atoms): 521 s on 16 vCPUs (AMD EPYC)."]}